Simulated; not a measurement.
{"title": "Diffusion of Cu through TiAl₃, by Al vacancies", "series": ["Cu in intermetallic compounds, on a host atom's site", "Guests in TiAl₃, on the Al site"], "method": "Plane-wave PAW DFT in our DFT code, in a neutral periodic cell of the ideal crystal, of fixed size, at 0 K, with no zero-point energy or spin–orbit coupling. The learned potential PET-MAD-S 1.6 proposed starting structures, and gives none of the values. r²SCAN relaxed them with quicker settings: a 2×2×2 k-mesh, a smearing of 0.2 eV, coarser grids, larger cores for a host's late metals, and plane waves that fade out around 390 eV. r²SCAN's energies are single points at those structures, on a 6×6×5 mesh (interpolated from a coarser one) with that cutoff at 450 eV and a search for lower electronic and magnetic states, and are extrapolated from a smearing of 0.1 eV to none. PBEsol, RPBE and optB86b-vdW gave single points on the coarse mesh, with spin only where r²SCAN has moments and with those structures stretched to each one's own lattice, and take r²SCAN's correction for the mesh.", "search": "The potential found 22 forms and tried 79 paths between them. r²SCAN then made 19 relaxations, screened the saddles that could matter by single points, and made 9 climbing-image elastic bands, from bent starts. No saddle's vibrations were calculated. The search allows one vacancy, within 5.2 Å of the guest, and at most one host atom on a wrong site, so it leaves out clusters of vacancies. This is diffusion through the perfect lattice, while in a real film grain boundaries are often much faster.", "definitions": "The migration barrier is the highest saddle of the lowest path found on which the guest can travel without end, over the defect's lowest form. The pair has to travel as a whole, so the vacancy must also get round the guest, or leave it and come back. A binding energy is positive where the two attract. The activation energies are the highest saddle over the lone guest on its site, with and without the cost of making the vacancy, and hold at low temperature while few guests are paired. But where a vacancy costs less than the binding energy, most guests on these sites are paired in equilibrium, so the one with equilibrium vacancies counts from the pair, and equals the migration barrier. Clusters aren't allowed for. A guest that prefers another sort of site has to pay that difference too. A removed host atom goes to a reservoir at either of two limits. Each is where the host meets that pure element (hexagonal close-packed Ti; face-centred cubic Al) or, if that comes first, where the other element's vacancies cost nothing. Each method has its own limits, which are named as in r²SCAN. These are outer bounds, which ignore antisites, the host's other compounds and any that the guest would form. A relaxation volume is by how much the defect would swell the crystal at a fixed shape (which the bulk modulus also assumes), and directions are on the conventional cell's three axes.", "known_errors": "Against measurements, the main method's activation energies with equilibrium vacancies, taken at a pure element's chemical potential or midway between the two and not at these records' narrower limits, were 51% off on average (2.25 eV, and at worst 101% too high, for Mo in MoSi₂) for 10 cases in TiC, ZrC, NbC, NiAl, MoSi₂, TiSi₂, CoSi₂ and TiN, and 9 were too high. That misses our mark for the values. The other functionals erred alike. The cell's size and the search's limits explain a part. The rest, which wasn't tested, is probably that real samples are off stoichiometry, and diffuse by clusters of defects or along boundaries. So diffusion in a real film may be many decades faster. The barrier wasn't checked apart from the other terms. In tests, a final mesh 1.6 times as dense moved 9 barriers by 0.01 eV on average (0.4% of their size, and 0.03 eV at most), and 21 vacancies' formation energies by 0.03 eV on average (1.4% of their size, and 0.13 eV at most). Cells of twice the size moved 14 barriers by 0.09 eV on average (3.0% of their size, and 0.39 eV at most), and 12 vacancies' formation energies by 0.07 eV on average (2.3% of their size, and 0.29 eV at most). VASP in our DFT code's place moved 7 barriers by 0.01 eV on average (0.3% of their size, and 0.02 eV at most), and 4 vacancies' formation energies by 0.01 eV on average (0.3% of their size, and 0.02 eV at most). The search can miss a lower path or form. Of 53 routes that a test searched again, twice as hard and with other potentials, 4 ended with a saddle or a resting form over 0.1 eV lower, and 2 with one that much higher, by up to 23% of the barrier. Binding energies are less sure in proportion. The denser mesh moved 7 of them by 0.03 eV on average (9% of their size, and 0.06 eV at most), and the larger cells moved 10 by 0.04 eV (10%, and 0.14 eV at most).", "doubts": ["Some of these results are doubtful; see the notes after them."], "host": {"name": "TiAl₃", "structure": "TiAl₃ type", "space_group": "I4/mmm (139)", "r²SCAN lattice constants, Å": [3.825, 3.825, 8.56], "r²SCAN bulk modulus, GPa": 115, "supercell": "108 sites, at least 11.48 Å from their images", "formation energy, eV per atom": {"r²SCAN": -0.43, "PBEsol": -0.4, "RPBE": -0.39, "optB86b-vdW": -0.4}, "r²SCAN mean Bader charges, e": {"Ti": 0.9, "Al": -0.3}, "r²SCAN chemical potentials, in eV from the pure elements'": {"Ti-rich": {"Ti": 0.0, "Al": -0.58}, "Al-rich": {"Ti": -1.74, "Al": 0.0}}}, "values": {"migration barrier, eV": {"r²SCAN": 1.39, "PBEsol": 1.36, "RPBE": 1.19, "optB86b-vdW": 1.29}, "vacancy's formation energy, eV": {"against pure Al": {"r²SCAN": 2.54, "PBEsol": 2.55, "RPBE": 2.28, "optB86b-vdW": 2.44}, "Ti-rich": {"r²SCAN": 1.97, "PBEsol": 2.02, "RPBE": 1.76, "optB86b-vdW": 1.9}, "Al-rich": {"r²SCAN": 2.54, "PBEsol": 2.55, "RPBE": 2.28, "optB86b-vdW": 2.44}}, "activation energy with equilibrium vacancies, eV": {"Ti-rich": {"r²SCAN": 3.12, "PBEsol": 3.11, "RPBE": 2.76, "optB86b-vdW": 2.91}, "Al-rich": {"r²SCAN": 3.69, "PBEsol": 3.65, "RPBE": 3.28, "optB86b-vdW": 3.45}}, "binding energy of the lowest pair, eV": {"r²SCAN": 0.24, "PBEsol": 0.27, "RPBE": 0.19, "optB86b-vdW": 0.28}, "activation energy at a fixed concentration of vacancies, eV": {"r²SCAN": 1.15, "PBEsol": 1.1, "RPBE": 1.0, "optB86b-vdW": 1.01}, "the path's highest hop that moves the guest": {"in which": "the guest moves 3.12 Å", "its top over the lowest pair, eV": {"r²SCAN": 1.39, "PBEsol": 1.37, "RPBE": 1.19, "optB86b-vdW": 1.29}}, "directions": "That barrier is for travel within the (0 0 1) plane or any equivalent. A vacancy that goes further than 5.2 Å from the guest wasn't tried, and might open more directions at that barrier.", "migration barrier in all three dimensions (an upper bound), eV": {"r²SCAN": 1.95, "PBEsol": 1.81, "RPBE": 1.64, "optB86b-vdW": 1.72}, "agreement": "r²SCAN, PBEsol, RPBE and optB86b-vdW put the migration barrier from 1.19 to 1.39 eV, a spread of 14% of r²SCAN's value."}, "rates": {"about": "Each is log₁₀ of a rate in s⁻¹, as ν exp(−E/kT) with that functional's energy. ν is 3 THz, the frequency in a sine-shaped well of the limiting hop's r²SCAN height, length and mass. That leaves out the entropy and the number of equivalent hops, which can add two or more decades, and an error of 0.1 eV is 0.75 decades at 400 °C.", "one pair's passages over the highest saddle": {"100 °C": {"r²SCAN": -6.4, "PBEsol": -6.0, "RPBE": -3.6, "optB86b-vdW": -4.9}, "400 °C": {"r²SCAN": 2.0, "PBEsol": 2.3, "RPBE": 3.5, "optB86b-vdW": 2.8}, "800 °C": {"r²SCAN": 5.9, "PBEsol": 6.1, "RPBE": 6.9, "optB86b-vdW": 6.4}}}, "the lowest form, in r²SCAN": {"form": "The guest is on a site of Al, 0.05 Å from its centre. Empty or shared site: Ti (2.9 Å from the guest). An atom of Ti (4.7 Å from the guest) stands on a site of Al.", "guest's nearest atoms' distances, Å": {"Al": [2.59, 2.6, 2.67, 2.67, 2.71, 2.71, 2.74, 2.77], "Ti": [2.86, 2.86, 2.92]}, "guest's Bader charge, e": -1.3, "guest's Bader volume, Å³": 19.3, "guest's moment, μB": 0.0, "relaxation volume, Å³": -6.2, "atoms around the guest (x y z from it, Å)": "Al 1.82 -1.85 0.06; Al 1.81 1.86 0.07; Al -1.87 1.90 0.00; Al -1.88 -1.90 0.00; Al -0.19 1.70 2.10; Al -0.15 -1.72 2.09; Al 1.85 0.01 -2.03; Al -1.89 0.01 -2.02; Ti -0.03 -1.93 -2.11; Ti -0.03 1.95 -2.10; Ti 1.92 0.01 2.20"}, "the highest saddle, in r²SCAN": {"on a hop in which": "the guest moves 3.12 Å", "guest's nearest atoms' distances, Å": {"Al": [2.39, 2.39, 2.85, 3.11], "Ti": [2.58, 2.58, 3.07]}, "guest's moment, μB": 0.0, "relaxation volume, Å³": -1.9, "atoms around the guest (x y z from it, Å)": "Al 2.04 0.90 -0.87; Al -2.04 0.90 -0.87; Ti 1.98 -1.02 1.29; Ti -1.98 -1.02 1.30; Al 0.00 2.73 -0.83; Ti 0.00 0.88 -2.94; Al 0.00 -2.85 1.24; Al 0.00 -1.00 3.40"}, "path": {"about": "Energies here are r²SCAN's with the quicker settings, over form A, which is the lowest with the final ones. These hops can be repeated without end, and each round advances the guest by 2.71 Å along [1 1 0] on average.", "forms": {"A": {"energy, eV": 0.0, "form": "The guest is on a site of Al, 0.05 Å from its centre. Empty or shared site: Ti (2.9 Å from the guest). An atom of Ti (4.7 Å from the guest) stands on a site of Al."}, "B": {"energy, eV": 0.04, "form": "The guest is on a site of Al, 0.04 Å from its centre. Empty or shared site: Ti (2.9 Å from the guest). An atom of Ti (2.8 Å from the guest) stands on a site of Al."}, "C": {"energy, eV": 0.29, "form": "The guest is on a site of Al, 0.06 Å from its centre. Empty site: Al (2.9 Å from the guest)."}, "D": {"energy, eV": 0.53, "form": "The guest is on a site of Al, 0.07 Å from its centre. Empty site: Al (2.8 Å from the guest)."}, "E": {"energy, eV": 0.8, "form": "The guest is on a site of Al, 0.25 Å from its centre. Empty site: Al (3.1 Å from the guest)."}}, "hops": [{"from": "B", "to": "C", "in which": "an atom of Ti moves 2.5 Å", "top, eV": 1.25}, {"from": "C", "to": "D", "in which": "an atom of Al moves 2.65 Å", "top, eV": 1.23}, {"from": "D", "to": "C", "in which": "an atom of Al moves 2.65 Å", "top, eV": 1.23}, {"from": "C", "to": "E", "in which": "the guest moves 3.12 Å", "top, eV": 1.4}, {"from": "E", "to": "E", "in which": "an atom of Al moves 2.61 Å", "top, eV": 1.24}, {"from": "E", "to": "C", "in which": "the guest moves 3.12 Å", "top, eV": 1.4}, {"from": "C", "to": "B", "in which": "an atom of Ti moves 2.5 Å", "top, eV": 1.25}]}, "notes_on_the_results": {"doubts": ["The host's atoms are arranged otherwise in the lowest pair than round the lone vacancy. The other methods take r²SCAN's choice for each, which may itself make their binding energies differ."]}, "run_times": ["r²SCAN relaxation of the perfect supercell, in our DFT code (108 atoms): 36 s on 16 vCPUs (AMD EPYC).", "r²SCAN single points at the full cutoff, on the fine mesh with a search for lower electronic states, and on the coarse mesh, in our DFT code, 11 runs (107 to 108 atoms): 538 to 969 s each on 16 vCPUs (AMD EPYC).", "single points in PBEsol, RPBE, optB86b-vdW, in our DFT code, 4 runs (107 to 108 atoms): 66 to 2,694 s each on 8 vCPUs (AMD EPYC).", "relaxations of a reference crystal or molecule in each functional, in our DFT code, 8 runs (1 to 4 atoms): 5 to 48 s each on 8 vCPUs (AMD EPYC).", "a search for forms and paths with the learned potential PET-MAD-S 1.6, which only proposes structures (107 atoms): 590 s on 8 vCPUs (Intel Xeon).", "a stretch of the search for the lowest path, which is many r²SCAN relaxations and elastic bands, in our DFT code (107 atoms): 1,584 s on 16 vCPUs (AMD EPYC).", "a search for single sites' forms with the learned potential PET-MAD-S 1.6, which only proposes structures, 2 runs (107 to 108 atoms): 96 to 367 s each on 4 vCPUs (Intel Xeon).", "r²SCAN relaxations of one site, in our DFT code, 2 runs (107 to 108 atoms): 67 to 139 s each on 8 vCPUs (AMD EPYC)."]}